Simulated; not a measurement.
{"formula": "BiVO4", "space_group": "I4_1/amd", "property": "relaxed structure and ground state", "method": {"name": "optB88-vdW", "program": "VASP 6.6.1", "in_general": "The crystal is relaxed with density functional theory in VASP, a plane-wave PAW code, using optB88-vdW, a nonlocal van der Waals functional, with spin. DFT starts from a learned potential's guess (PET-MAD or PET-OMat) where that lies near the starting structure, and from the starting structure too where the guess goes far. A few collinear magnetic orders are tried wherever a moment survives, and the relaxation keeps the starting symmetry unless such an order lowers it. All this is at 0 K, for perfectly ordered crystals, without zero-point energy, spin–orbit coupling or a Hubbard U. VASP gives the energies, forces and stresses, and our own optimiser moves the atoms and the cell, with the stress corrected for the finite cutoff.", "caveats": ["Spin–orbit coupling, which is left out, may narrow this gap. In our tests on 266 insulators with bismuth, pooled over methods from PBE and r²SCAN to hybrids and G₀W₀, it took 0.45 eV off the gap in the median, and up to 1.7."]}, "structure": {"origin_choice": 2, "cell": {"a": 7.343, "c": 6.485}, "sites": [["Bi", "4a", 0, 0.75, 0.125], ["V", "4b", 0, 0.25, 0.375], ["O", "16h", 0, 0.0683, 0.2062]], "relaxed_in": "optB88-vdW", "starting_structure": "a measured one from the Crystallography Open Database", "before_relaxation": {"space_group": "I4_1/amd", "origin_choice": 2, "cell": {"a": 7.303, "c": 6.584}, "sites": [["Bi", "4a", 0, 0.75, 0.125], ["V", "4b", 0, 0.25, 0.375], ["O", "16h", 0, 0.072, 0.208]]}}, "values": {"volume_Å3_per_atom": 14.57, "density_g_per_cm3": 6.15, "formation_energy_eV_per_atom": -2.179, "band_gap_eV": 2.62, "least_direct_gap_eV": 2.62, "magnetic_order": "none"}, "measured": ["Measured at an unlisted temperature: a = 7.303 Å and c = 6.584 Å (Neues Jahrbuch für Mineralogie, Monatshefte, page 151, 1981; COD 9011741). The relaxed volume is 0.4% smaller. In the measured cell, the relaxed fractional coordinates put every atom within 0.03 Å of its measured place."], "notes_on_the_results": {"notes": ["Relaxed BiVO₄: space group I4_1/amd, 12 atoms in the primitive cell, 14.57 Å³ per atom, 6.15 g/cm³", "Neighbours: Bi has 8 O (4 at 2.40 and 4 at 2.53 Å) [distorted BiO₈ triangular dodecahedron]. V has 4 O at 1.73 Å [VO₄ tetrahedron, angles 101 to 114°]. O has 1 V at 1.73 Å and 2 Bi at 2.40 and 2.53 Å. The shortest Bi–V distance is 3.24 Å.", "Formation energy: −2.179 eV per atom, from rhombohedral Bi (space group R-3m), bcc V (space group Im-3m) and O₂ molecules.", "Magnetism: no moments survive from a start with parallel spins.", "Band gap (optB88-vdW): 2.62 eV, direct, at a point near k = (0.01, 0.01, 0.66). Spin–orbit coupling, which is left out, may narrow this gap. In our tests on 266 insulators with bismuth, pooled over methods from PBE and r²SCAN to hybrids and G₀W₀, it took 0.45 eV off the gap in the median, and up to 1.7. Here k is in the reciprocal axes of the conventional cell."]}, "run_times": {"this_calculation": ["VASP, optB88-vdW single point, 2 runs (12 atoms): 72 s (3×3×3 k-mesh, spin-polarised, light settings) and 98 s (5×5×5 k-mesh) on 16 vCPUs (AMD EPYC).", "The learned potential PET-OMat, finite-difference Hessian to precondition DFT's relaxation (12 atoms): 10 s on 4 vCPUs (AMD EPYC).", "VASP, optB88-vdW relaxation (12 atoms, 3×3×3 k-mesh, 3 steps): 2.1 min on 16 vCPUs (AMD EPYC).", "VASP, optB88-vdW single point with band energies (12 atoms, 45 k-points, bands at 192 k-points): 5.8 min on 16 vCPUs (AMD EPYC).", "Together these used 2.9 vCPU-hours."]}}